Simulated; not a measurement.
{"formula": "SrMg2Pd", "space_group": "Cmcm", "property": "Raman spectrum", "method": {"name": "harmonic modes at Γ, from force constants by perturbation theory in r²SCAN", "program": "The DFT code, with our own scripts for the modes and their symmetries", "known_error": "In our tests on 8 metals, half of 23 measured Raman lines were met within 2.1%, but three were 13 to 15% off."}, "notes": ["The lines' areas aren't calculated.", "The k-points can move a metal's low modes far: in our tests a denser mesh raised one by half in one metal, and made a large imaginary one real in another."], "caution": "Some of these results are doubtful; see the notes after them.", "structure": {"cell": {"a": 4.366, "b": 11.33, "c": 8.205}, "sites": [["Sr", "4c", 0, 0.0529, 0.25], ["Mg", "8f", 0, 0.3333, 0.0606], ["Pd", "4c", 0, 0.7721, 0.25]], "relaxed_in": "r²SCAN", "starting_structure": "a calculated one from the Materials Project"}, "values": {"lines_allowed_by_symmetry": 12, "strongest_line_cm-1": null, "strongest_line_percent_of_area": null, "strongest_line_efficiency_1e-9_per_cm_per_sr": null, "total_efficiency_1e-9_per_cm_per_sr": null, "lines": [{"frequency_cm-1": 63, "symmetry": "Ag", "kinetic_energy_and_motion": "Pd 73%, Sr 23%"}, {"frequency_cm-1": 84, "symmetry": "B1g", "kinetic_energy_and_motion": "Sr 92%"}, {"frequency_cm-1": 93, "symmetry": "B3g", "kinetic_energy_and_motion": "Sr 92%"}, {"frequency_cm-1": 96, "symmetry": "B1g", "kinetic_energy_and_motion": "Pd 89%"}, {"frequency_cm-1": 104, "symmetry": "B3g", "kinetic_energy_and_motion": "Pd 93%"}, {"frequency_cm-1": 106, "symmetry": "Ag", "kinetic_energy_and_motion": "Sr 68%, Pd 26%"}, {"frequency_cm-1": 164, "symmetry": "B3g", "kinetic_energy_and_motion": "Mg 95%"}, {"frequency_cm-1": 190, "symmetry": "Ag", "kinetic_energy_and_motion": "Mg 93%"}, {"frequency_cm-1": 214, "symmetry": "B3g", "kinetic_energy_and_motion": "Mg 100%"}, {"frequency_cm-1": 239, "symmetry": "B1g", "kinetic_energy_and_motion": "Mg 97%"}, {"frequency_cm-1": 244, "symmetry": "B2g", "kinetic_energy_and_motion": "Mg 100%"}, {"frequency_cm-1": 246, "symmetry": "Ag", "kinetic_energy_and_motion": "Mg 98%"}], "optical_modes_by_where_symmetry_allows_them": {"Raman": "4Ag + 3B1g + B2g + 4B3g", "infrared": "3B1u + 3B2u + 2B3u", "neither Raman nor infrared": "Au"}}, "ground_state": {"method": "r²SCAN", "program": "dft", "energy_above_hull_meV_per_atom": 0, "magnetic_order": "none"}, "notes_on_the_results": {"notes": ["In r²SCAN the crystal has no gap, so any laser would be in resonance.", "A separate calculation of its harmonic spectrum, by frozen waves, found no imaginary mode at its own wavevectors."]}, "run_times": {"this_property": ["r²SCAN DFPT Γ-point phonons with their ground state (8 atoms, 480 k-points): 7.0 min on 16 vCPUs (AMD EPYC)."]}}